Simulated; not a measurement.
{"formula": "ScIr2", "space_group": "Fd-3m", "property": "relaxed structure and ground state", "method": {"name": "PBEsol", "program": "VASP 6.6.1", "in_general": "The crystal is relaxed with density functional theory in VASP, a plane-wave PAW code, using PBEsol, a GGA functional, with spin. DFT starts from a learned potential's guess (PET-MAD or PET-OMat) where that lies near the starting structure, and from the starting structure too where the guess goes far. A few collinear magnetic orders are tried wherever a moment survives, and the relaxation keeps the starting symmetry unless such an order lowers it. All this is at 0 K, for perfectly ordered crystals, without zero-point energy, spin–orbit coupling, a Hubbard U or long-range dispersion forces. VASP gives the energies, forces and stresses, and our own optimiser moves the atoms and the cell, with the stress corrected for the finite cutoff."}, "structure": {"origin_choice": 2, "cell": {"a": 7.323}, "sites": [["Sc", "8a", 0.125, 0.125, 0.125], ["Ir", "16d", 0.5, 0.5, 0.5]], "relaxed_in": "PBEsol", "starting_structure": "a measured one from the Crystallography Open Database", "before_relaxation": {"space_group": "Fd-3m", "origin_choice": 2, "cell": {"a": 7.348}, "sites": [["Sc", "8a", 0.125, 0.125, 0.125], ["Ir", "16d", 0.5, 0.5, 0.5]]}}, "values": {"volume_Å3_per_atom": 16.37, "density_g_per_cm3": 14.52, "formation_energy_eV_per_atom": -0.727, "band_gap_eV": 0.0, "magnetic_order": "none"}, "measured": ["Measured at an unlisted temperature: a = 7.348 Å (Compton and Matthias, Acta Crystallographica 12, 651, 1959; COD 2310175). The relaxed volume is 1.0% smaller."], "notes_on_the_results": {"notes": ["Relaxed ScIr₂: space group Fd-3m, 6 atoms in the primitive cell, 16.37 Å³ per atom, 14.52 g/cm³", "Neighbours: Sc has 12 Ir at 3.04 Å and 4 Sc at 3.17 Å. Ir has 6 Ir at 2.59 Å and 6 Sc at 3.04 Å [icosahedron].", "Formation energy: −0.727 eV per atom, from hcp Sc (space group P6_3/mmc) and fcc Ir (space group Fm-3m).", "Magnetism: no moments. No lower state came from starting with parallel or opposed spins.", "Band gap (PBEsol): none, so it is a metal. The density of states at the Fermi level, averaged over about 0.1 eV, is 0.62 per eV per atom."]}, "run_times": {"this_calculation": ["VASP, PBEsol single point, 9 runs: from 17 s (6 atoms, 6×6×6 k-mesh, light settings) to 90 s (12 atoms, 108 k-points, spin-polarised, light settings) on 16 vCPUs, summing to 5.5 min.", "The learned potential PET-OMat, finite-difference Hessian to precondition DFT's relaxation (6 atoms): 12 s on 4 vCPUs (AMD EPYC).", "VASP, PBEsol relaxation (6 atoms, 6×6×6 k-mesh, 3 steps): 55 s on 16 vCPUs (AMD EPYC).", "VASP, PBEsol single point with band energies (6 atoms, 432 k-points, bands at 51 k-points): 26 s on 16 vCPUs (Intel Xeon).", "Together these used 1.9 vCPU-hours."]}}